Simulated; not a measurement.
{"series": "the C vacancy in a stack of SiO₂ on 4H-SiC(1-100), by its depth at interface 2, 4H-SiC(1-100) under SiO₂", "what_changes": "its depth, and with it the local bonds and strain, and the potential of any built-in field, which in a glass is an accident of this small cell", "about": "These values are gathered from the members' own records, and the series may have further members that aren't given here. A pair of members is compared in the methods that have both. The methods disagree on it if two put it in opposite orders, each by more than any stated margin, and it's otherwise too close to tell if one is within that margin. Signs are counted likewise. A percentage is null where the mean size is within the margin. Agreement between methods doesn't show that they're right.", "quantities": [{"quantity": "the level +2/+1, in eV over the valence edge of 4H-SiC", "methods_and_checks": ["Plane-wave PAW DFT, with waves that fade out about a cutoff of 510 eV and end at 561, the one k-point (¼, ¼, ¼) and 0.01 eV of Gaussian smearing. The meta-GGA r²SCAN and the screened hybrid HSE06 each relaxed all the atoms, at a fixed lattice. Each cell is a periodic stack of 200 to 350 atoms or so, and a charge's images are corrected for in a model of layered dielectrics. Each charge has the lowest form that a search found near that site with the charge kept at the defect. Where a level lies outside the stack's gap, one of its charges is only metastable, and may lie several eV over a form that gives its carrier to the bands. A layer's band edges are calculated apart, in the same functional on a k-mesh, and lined up by the potential at its inner atoms. They are the bulk material's, and lack a thin layer's confinement, though a monolayer's are those of the lone sheet. A crystal's have r²SCAN's shift from spin–orbit coupling, which nothing else has, and a glass's lie in the tails of its bands. Against 10 measured levels of dangling bonds at Si and SiC under SiO₂, HSE06 was 0.58 eV off on average (28% of the gap). That failed our check, as it did no better between like cases than predicting no change. On Si its +1/0 levels were on average 0.31 eV too low (28%), and its 0/−1 levels 0.13 eV too high (12%). On SiC those of a C adatom over a second-layer C, which may not be the measured centre, were 2.01 eV too high (62%). On the hollow site, which was tried afterwards, its +1/0 level was 0.43 eV too low (13%), and its 0/−1 level 0.92 eV too high (28%). Against 46 measured levels of main-group defects in bulk crystals, placed in the middle of such stacks' channels, HSE06 gave a value for 43, and was 0.13 eV off on average (7% of the gap). That missed our marks, but beat predicting no change between like cases. Against 24 measured levels of transition metals placed likewise, HSE06 was 0.18 eV off on average (13% of the gap). That passed our check. Against 9 measured levels in insulators, which are less surely assigned, HSE06 gave a value for 7, and was 0.54 eV off on average (8% of the insulator's calculated gap), mostly too low. That missed our marks, but beat predicting no change between like cases. Against 36 measured valence offsets at insulators, HSE06 was 0.73 eV off on average (36% of their size), mostly too low. That missed our marks, but beat predicting no change between like cases. HSE06's isotropic hyperfine couplings were a median of 22% from 9 measured ones. That missed our marks, but beat predicting no change between like cases."], "members": [{"member": "0.2 Å into the 4H-SiC from interface 2, 4H-SiC(1-100) under SiO₂ (at C6, which was bonded to three Si and one O)", "note": "In HSE06 these two charges are never the lowest together. In HSE06's charge +2, +1, 0, −1 and −2 a neighbouring O has moved into the vacant site and left its own, which makes another defect. In HSE06 these atoms have left their sites in the clean stack, by up to 2.3 Å: in charge +1, 0, −1 and −2, O252. The energies and levels of such a charge include that rearrangement.", "HSE06": 0.54, "HISS": 0.72, "TASK": -0.24, "r²SCAN": -0.16}, {"member": "1.2 Å into the 4H-SiC from interface 2, 4H-SiC(1-100) under SiO₂ (at C24, which was bonded to four Si)", "note": "In charge 0 and −1 the atoms ended in different forms in HSE06 and r²SCAN, so part of their difference is one of structure. A cell of twice the area moves HSE06's energy of charge +2 by +0.15 eV, so the values aren't converged to better than that.", "HSE06": 1.19, "HISS": 1.25, "TASK": 1.38, "r²SCAN": 0.82}, {"member": "2.1 Å into the 4H-SiC from interface 2, 4H-SiC(1-100) under SiO₂ (at C31, which was bonded to four Si)", "note": "In HSE06's charge +2 and +1 a neighbouring O has moved into the vacant site and left its own, which makes another defect. So a level between such a charge and another joins two different defects.", "HSE06": 1.66, "HISS": 1.98, "TASK": 1.37, "r²SCAN": 1.19}, {"member": "3.8 Å into the 4H-SiC from interface 2, 4H-SiC(1-100) under SiO₂ (at C48, which was bonded to four Si)", "HSE06": 1.4, "HISS": 1.75, "TASK": 1.14, "r²SCAN": 0.97}, {"member": "5.6 Å into the 4H-SiC from interface 2, 4H-SiC(1-100) under SiO₂ (at C71, which was bonded to four Si)", "HSE06": 1.55, "HISS": 1.9, "TASK": 1.33, "r²SCAN": 1.13}], "agreement": {"margin": 0.05, "HISS against HSE06": {"on_each_member's_sign": {"agree": 5, "disagree": 0}, "on_each_pair's_order": {"agree": 10, "disagree": 0}, "mean_difference": 0.252, "mean_absolute_difference_as_percent_of_the_mean_size": 19.9, "mean_absolute_difference_in_changes_between_members_as_percent_of_their_mean_size": 28.8}, "TASK against HSE06": {"on_each_member's_sign": {"agree": 4, "disagree": 1}, "on_each_pair's_order": {"agree": 6, "disagree": 1, "too_close_to_tell": 3}, "mean_difference": -0.272, "mean_absolute_difference_as_percent_of_the_mean_size": 27.4, "mean_absolute_difference_in_changes_between_members_as_percent_of_their_mean_size": 77.3}, "r²SCAN against HSE06": {"on_each_member's_sign": {"agree": 4, "disagree": 1}, "on_each_pair's_order": {"agree": 10, "disagree": 0}, "mean_difference": -0.478, "mean_absolute_difference_as_percent_of_the_mean_size": 37.7, "mean_absolute_difference_in_changes_between_members_as_percent_of_their_mean_size": 27.3}}}, {"quantity": "the level +1/0, in eV over the valence edge of 4H-SiC", "methods_and_checks": ["Plane-wave PAW DFT, with waves that fade out about a cutoff of 510 eV and end at 561, the one k-point (¼, ¼, ¼) and 0.01 eV of Gaussian smearing. The meta-GGA r²SCAN and the screened hybrid HSE06 each relaxed all the atoms, at a fixed lattice. Each cell is a periodic stack of 200 to 350 atoms or so, and a charge's images are corrected for in a model of layered dielectrics. Each charge has the lowest form that a search found near that site with the charge kept at the defect. Where a level lies outside the stack's gap, one of its charges is only metastable, and may lie several eV over a form that gives its carrier to the bands. A layer's band edges are calculated apart, in the same functional on a k-mesh, and lined up by the potential at its inner atoms. They are the bulk material's, and lack a thin layer's confinement, though a monolayer's are those of the lone sheet. A crystal's have r²SCAN's shift from spin–orbit coupling, which nothing else has, and a glass's lie in the tails of its bands. Against 10 measured levels of dangling bonds at Si and SiC under SiO₂, HSE06 was 0.58 eV off on average (28% of the gap). That failed our check, as it did no better between like cases than predicting no change. On Si its +1/0 levels were on average 0.31 eV too low (28%), and its 0/−1 levels 0.13 eV too high (12%). On SiC those of a C adatom over a second-layer C, which may not be the measured centre, were 2.01 eV too high (62%). On the hollow site, which was tried afterwards, its +1/0 level was 0.43 eV too low (13%), and its 0/−1 level 0.92 eV too high (28%). Against 46 measured levels of main-group defects in bulk crystals, placed in the middle of such stacks' channels, HSE06 gave a value for 43, and was 0.13 eV off on average (7% of the gap). That missed our marks, but beat predicting no change between like cases. Against 24 measured levels of transition metals placed likewise, HSE06 was 0.18 eV off on average (13% of the gap). That passed our check. Against 9 measured levels in insulators, which are less surely assigned, HSE06 gave a value for 7, and was 0.54 eV off on average (8% of the insulator's calculated gap), mostly too low. That missed our marks, but beat predicting no change between like cases. Against 36 measured valence offsets at insulators, HSE06 was 0.73 eV off on average (36% of their size), mostly too low. That missed our marks, but beat predicting no change between like cases. HSE06's isotropic hyperfine couplings were a median of 22% from 9 measured ones. That missed our marks, but beat predicting no change between like cases."], "members": [{"member": "0.2 Å into the 4H-SiC from interface 2, 4H-SiC(1-100) under SiO₂ (at C6, which was bonded to three Si and one O)", "note": "In HSE06 these two charges are never the lowest together. In HSE06's charge +2, +1, 0, −1 and −2 a neighbouring O has moved into the vacant site and left its own, which makes another defect. In HSE06 these atoms have left their sites in the clean stack, by up to 2.3 Å: in charge +1, 0, −1 and −2, O252. The energies and levels of such a charge include that rearrangement.", "HSE06": 0.09, "HISS": 0.45, "TASK": -0.12, "r²SCAN": -0.17}, {"member": "1.2 Å into the 4H-SiC from interface 2, 4H-SiC(1-100) under SiO₂ (at C24, which was bonded to four Si)", "note": "In charge 0 and −1 the atoms ended in different forms in HSE06 and r²SCAN, so part of their difference is one of structure. A cell of twice the area moves HSE06's energy of charge +2 by +0.15 eV, so the values aren't converged to better than that.", "HSE06": 1.29, "HISS": 1.73, "TASK": 1.06, "r²SCAN": 1.05}, {"member": "2.1 Å into the 4H-SiC from interface 2, 4H-SiC(1-100) under SiO₂ (at C31, which was bonded to four Si)", "note": "In HSE06's charge +2 and +1 a neighbouring O has moved into the vacant site and left its own, which makes another defect. So a level between such a charge and another joins two different defects.", "HSE06": 2.21, "HISS": 2.74, "TASK": 1.9, "r²SCAN": 1.91}, {"member": "3.8 Å into the 4H-SiC from interface 2, 4H-SiC(1-100) under SiO₂ (at C48, which was bonded to four Si)", "HSE06": 1.54, "HISS": 1.92, "TASK": 1.26, "r²SCAN": 1.24}, {"member": "5.6 Å into the 4H-SiC from interface 2, 4H-SiC(1-100) under SiO₂ (at C71, which was bonded to four Si)", "HSE06": 1.68, "HISS": 2.07, "TASK": 1.43, "r²SCAN": 1.4}], "agreement": {"margin": 0.05, "HISS against HSE06": {"on_each_member's_sign": {"agree": 5, "disagree": 0}, "on_each_pair's_order": {"agree": 10, "disagree": 0}, "mean_difference": 0.42, "mean_absolute_difference_as_percent_of_the_mean_size": 30.8, "mean_absolute_difference_in_changes_between_members_as_percent_of_their_mean_size": 8.6}, "TASK against HSE06": {"on_each_member's_sign": {"agree": 4, "disagree": 1}, "on_each_pair's_order": {"agree": 10, "disagree": 0}, "mean_difference": -0.256, "mean_absolute_difference_as_percent_of_the_mean_size": 18.8, "mean_absolute_difference_in_changes_between_members_as_percent_of_their_mean_size": 5.4}, "r²SCAN against HSE06": {"on_each_member's_sign": {"agree": 4, "disagree": 1}, "on_each_pair's_order": {"agree": 10, "disagree": 0}, "mean_difference": -0.276, "mean_absolute_difference_as_percent_of_the_mean_size": 20.3, "mean_absolute_difference_in_changes_between_members_as_percent_of_their_mean_size": 3.5}}}, {"quantity": "the level 0/−1, in eV over the valence edge of 4H-SiC", "methods_and_checks": ["Plane-wave PAW DFT, with waves that fade out about a cutoff of 510 eV and end at 561, the one k-point (¼, ¼, ¼) and 0.01 eV of Gaussian smearing. The meta-GGA r²SCAN and the screened hybrid HSE06 each relaxed all the atoms, at a fixed lattice. Each cell is a periodic stack of 200 to 350 atoms or so, and a charge's images are corrected for in a model of layered dielectrics. Each charge has the lowest form that a search found near that site with the charge kept at the defect. Where a level lies outside the stack's gap, one of its charges is only metastable, and may lie several eV over a form that gives its carrier to the bands. A layer's band edges are calculated apart, in the same functional on a k-mesh, and lined up by the potential at its inner atoms. They are the bulk material's, and lack a thin layer's confinement, though a monolayer's are those of the lone sheet. A crystal's have r²SCAN's shift from spin–orbit coupling, which nothing else has, and a glass's lie in the tails of its bands. Against 10 measured levels of dangling bonds at Si and SiC under SiO₂, HSE06 was 0.58 eV off on average (28% of the gap). That failed our check, as it did no better between like cases than predicting no change. On Si its +1/0 levels were on average 0.31 eV too low (28%), and its 0/−1 levels 0.13 eV too high (12%). On SiC those of a C adatom over a second-layer C, which may not be the measured centre, were 2.01 eV too high (62%). On the hollow site, which was tried afterwards, its +1/0 level was 0.43 eV too low (13%), and its 0/−1 level 0.92 eV too high (28%). Against 46 measured levels of main-group defects in bulk crystals, placed in the middle of such stacks' channels, HSE06 gave a value for 43, and was 0.13 eV off on average (7% of the gap). That missed our marks, but beat predicting no change between like cases. Against 24 measured levels of transition metals placed likewise, HSE06 was 0.18 eV off on average (13% of the gap). That passed our check. Against 9 measured levels in insulators, which are less surely assigned, HSE06 gave a value for 7, and was 0.54 eV off on average (8% of the insulator's calculated gap), mostly too low. That missed our marks, but beat predicting no change between like cases. Against 36 measured valence offsets at insulators, HSE06 was 0.73 eV off on average (36% of their size), mostly too low. That missed our marks, but beat predicting no change between like cases. HSE06's isotropic hyperfine couplings were a median of 22% from 9 measured ones. That missed our marks, but beat predicting no change between like cases."], "members": [{"member": "0.2 Å into the 4H-SiC from interface 2, 4H-SiC(1-100) under SiO₂ (at C6, which was bonded to three Si and one O)", "note": "In HSE06 these two charges are never the lowest together. In HSE06's charge +2, +1, 0, −1 and −2 a neighbouring O has moved into the vacant site and left its own, which makes another defect. In HSE06 these atoms have left their sites in the clean stack, by up to 2.3 Å: in charge +1, 0, −1 and −2, O252. The energies and levels of such a charge include that rearrangement.", "HSE06": 4.06, "HISS": 4.52, "TASK": 3.95, "r²SCAN": 3.53}, {"member": "1.2 Å into the 4H-SiC from interface 2, 4H-SiC(1-100) under SiO₂ (at C24, which was bonded to four Si)", "note": "In HSE06 these two charges are never the lowest together. In charge 0 and −1 the atoms ended in different forms in HSE06 and r²SCAN, so part of their difference is one of structure. A cell of twice the area moves HSE06's energy of charge +2 by +0.15 eV, so the values aren't converged to better than that.", "HSE06": 2.95, "HISS": 3.4, "TASK": 2.69, "r²SCAN": 2.32}, {"member": "2.1 Å into the 4H-SiC from interface 2, 4H-SiC(1-100) under SiO₂ (at C31, which was bonded to four Si)", "note": "In HSE06's charge +2 and +1 a neighbouring O has moved into the vacant site and left its own, which makes another defect. So a level between such a charge and another joins two different defects.", "HSE06": 2.63, "HISS": 2.99, "TASK": 2.47, "r²SCAN": 2.19}, {"member": "3.8 Å into the 4H-SiC from interface 2, 4H-SiC(1-100) under SiO₂ (at C48, which was bonded to four Si)", "HSE06": 2.69, "HISS": 3.07, "TASK": 2.55, "r²SCAN": 2.25}, {"member": "5.6 Å into the 4H-SiC from interface 2, 4H-SiC(1-100) under SiO₂ (at C71, which was bonded to four Si)", "HSE06": 2.65, "HISS": 3.01, "TASK": 2.45, "r²SCAN": 2.21}], "agreement": {"margin": 0.05, "HISS against HSE06": {"on_each_member's_sign": {"agree": 5, "disagree": 0}, "on_each_pair's_order": {"agree": 8, "disagree": 0, "too_close_to_tell": 2}, "mean_difference": 0.402, "mean_absolute_difference_as_percent_of_the_mean_size": 13.4, "mean_absolute_difference_in_changes_between_members_as_percent_of_their_mean_size": 9.2}, "TASK against HSE06": {"on_each_member's_sign": {"agree": 5, "disagree": 0}, "on_each_pair's_order": {"agree": 8, "disagree": 0, "too_close_to_tell": 2}, "mean_difference": -0.174, "mean_absolute_difference_as_percent_of_the_mean_size": 5.8, "mean_absolute_difference_in_changes_between_members_as_percent_of_their_mean_size": 11.4}, "r²SCAN against HSE06": {"on_each_member's_sign": {"agree": 5, "disagree": 0}, "on_each_pair's_order": {"agree": 8, "disagree": 0, "too_close_to_tell": 2}, "mean_difference": -0.496, "mean_absolute_difference_as_percent_of_the_mean_size": 16.6, "mean_absolute_difference_in_changes_between_members_as_percent_of_their_mean_size": 14.9}}}, {"quantity": "the level −1/−2, in eV over the valence edge of 4H-SiC", "methods_and_checks": ["Plane-wave PAW DFT, with waves that fade out about a cutoff of 510 eV and end at 561, the one k-point (¼, ¼, ¼) and 0.01 eV of Gaussian smearing. The meta-GGA r²SCAN and the screened hybrid HSE06 each relaxed all the atoms, at a fixed lattice. Each cell is a periodic stack of 200 to 350 atoms or so, and a charge's images are corrected for in a model of layered dielectrics. Each charge has the lowest form that a search found near that site with the charge kept at the defect. Where a level lies outside the stack's gap, one of its charges is only metastable, and may lie several eV over a form that gives its carrier to the bands. A layer's band edges are calculated apart, in the same functional on a k-mesh, and lined up by the potential at its inner atoms. They are the bulk material's, and lack a thin layer's confinement, though a monolayer's are those of the lone sheet. A crystal's have r²SCAN's shift from spin–orbit coupling, which nothing else has, and a glass's lie in the tails of its bands. Against 10 measured levels of dangling bonds at Si and SiC under SiO₂, HSE06 was 0.58 eV off on average (28% of the gap). That failed our check, as it did no better between like cases than predicting no change. On Si its +1/0 levels were on average 0.31 eV too low (28%), and its 0/−1 levels 0.13 eV too high (12%). On SiC those of a C adatom over a second-layer C, which may not be the measured centre, were 2.01 eV too high (62%). On the hollow site, which was tried afterwards, its +1/0 level was 0.43 eV too low (13%), and its 0/−1 level 0.92 eV too high (28%). Against 46 measured levels of main-group defects in bulk crystals, placed in the middle of such stacks' channels, HSE06 gave a value for 43, and was 0.13 eV off on average (7% of the gap). That missed our marks, but beat predicting no change between like cases. Against 24 measured levels of transition metals placed likewise, HSE06 was 0.18 eV off on average (13% of the gap). That passed our check. Against 9 measured levels in insulators, which are less surely assigned, HSE06 gave a value for 7, and was 0.54 eV off on average (8% of the insulator's calculated gap), mostly too low. That missed our marks, but beat predicting no change between like cases. Against 36 measured valence offsets at insulators, HSE06 was 0.73 eV off on average (36% of their size), mostly too low. That missed our marks, but beat predicting no change between like cases. HSE06's isotropic hyperfine couplings were a median of 22% from 9 measured ones. That missed our marks, but beat predicting no change between like cases."], "members": [{"member": "0.2 Å into the 4H-SiC from interface 2, 4H-SiC(1-100) under SiO₂ (at C6, which was bonded to three Si and one O)", "note": "In HSE06 these two charges are never the lowest together. In HSE06's charge +2, +1, 0, −1 and −2 a neighbouring O has moved into the vacant site and left its own, which makes another defect. In HSE06 these atoms have left their sites in the clean stack, by up to 2.3 Å: in charge +1, 0, −1 and −2, O252. The energies and levels of such a charge include that rearrangement.", "HSE06": 3.63, "HISS": 4.08, "TASK": 3.24, "r²SCAN": 3.19}, {"member": "2.1 Å into the 4H-SiC from interface 2, 4H-SiC(1-100) under SiO₂ (at C31, which was bonded to four Si)", "note": "In HSE06's charge +2 and +1 a neighbouring O has moved into the vacant site and left its own, which makes another defect. So a level between such a charge and another joins two different defects.", "HSE06": 2.9, "HISS": 3.29, "TASK": 2.6, "r²SCAN": 2.53}, {"member": "3.8 Å into the 4H-SiC from interface 2, 4H-SiC(1-100) under SiO₂ (at C48, which was bonded to four Si)", "HSE06": 2.72, "HISS": 3.13, "TASK": 2.31, "r²SCAN": 2.31}, {"member": "5.6 Å into the 4H-SiC from interface 2, 4H-SiC(1-100) under SiO₂ (at C71, which was bonded to four Si)", "HSE06": 2.77, "HISS": 3.21, "TASK": 2.31, "r²SCAN": 2.36}], "agreement": {"margin": 0.05, "HISS against HSE06": {"on_each_member's_sign": {"agree": 4, "disagree": 0}, "on_each_pair's_order": {"agree": 5, "disagree": 0, "too_close_to_tell": 1}, "mean_difference": 0.422, "mean_absolute_difference_as_percent_of_the_mean_size": 14.1, "mean_absolute_difference_in_changes_between_members_as_percent_of_their_mean_size": 7.3}, "TASK against HSE06": {"on_each_member's_sign": {"agree": 4, "disagree": 0}, "on_each_pair's_order": {"agree": 5, "disagree": 0, "too_close_to_tell": 1}, "mean_difference": -0.39, "mean_absolute_difference_as_percent_of_the_mean_size": 13.0, "mean_absolute_difference_in_changes_between_members_as_percent_of_their_mean_size": 17.5}, "r²SCAN against HSE06": {"on_each_member's_sign": {"agree": 4, "disagree": 0}, "on_each_pair's_order": {"agree": 5, "disagree": 0, "too_close_to_tell": 1}, "mean_difference": -0.408, "mean_absolute_difference_as_percent_of_the_mean_size": 13.6, "mean_absolute_difference_in_changes_between_members_as_percent_of_their_mean_size": 7.3}}}, {"quantity": "the formation energy of charge +2, in eV, with atoms exchanged with their elements and the Fermi level at the valence edge of 4H-SiC", "methods_and_checks": ["Plane-wave PAW DFT, with waves that fade out about a cutoff of 510 eV and end at 561, the one k-point (¼, ¼, ¼) and 0.01 eV of Gaussian smearing. The meta-GGA r²SCAN and the screened hybrid HSE06 each relaxed all the atoms, at a fixed lattice. Each cell is a periodic stack of 200 to 350 atoms or so, and a charge's images are corrected for in a model of layered dielectrics. Each charge has the lowest form that a search found near that site with the charge kept at the defect. Where a level lies outside the stack's gap, one of its charges is only metastable, and may lie several eV over a form that gives its carrier to the bands. A layer's band edges are calculated apart, in the same functional on a k-mesh, and lined up by the potential at its inner atoms. They are the bulk material's, and lack a thin layer's confinement, though a monolayer's are those of the lone sheet. A crystal's have r²SCAN's shift from spin–orbit coupling, which nothing else has, and a glass's lie in the tails of its bands. Against 10 measured levels of dangling bonds at Si and SiC under SiO₂, HSE06 was 0.58 eV off on average (28% of the gap). That failed our check, as it did no better between like cases than predicting no change. On Si its +1/0 levels were on average 0.31 eV too low (28%), and its 0/−1 levels 0.13 eV too high (12%). On SiC those of a C adatom over a second-layer C, which may not be the measured centre, were 2.01 eV too high (62%). On the hollow site, which was tried afterwards, its +1/0 level was 0.43 eV too low (13%), and its 0/−1 level 0.92 eV too high (28%). Against 46 measured levels of main-group defects in bulk crystals, placed in the middle of such stacks' channels, HSE06 gave a value for 43, and was 0.13 eV off on average (7% of the gap). That missed our marks, but beat predicting no change between like cases. Against 24 measured levels of transition metals placed likewise, HSE06 was 0.18 eV off on average (13% of the gap). That passed our check. Against 9 measured levels in insulators, which are less surely assigned, HSE06 gave a value for 7, and was 0.54 eV off on average (8% of the insulator's calculated gap), mostly too low. That missed our marks, but beat predicting no change between like cases. Against 36 measured valence offsets at insulators, HSE06 was 0.73 eV off on average (36% of their size), mostly too low. That missed our marks, but beat predicting no change between like cases. HSE06's isotropic hyperfine couplings were a median of 22% from 9 measured ones. That missed our marks, but beat predicting no change between like cases."], "members": [{"member": "0.2 Å into the 4H-SiC from interface 2, 4H-SiC(1-100) under SiO₂ (at C6, which was bonded to three Si and one O)", "note": "In HSE06's charge +2, +1, 0, −1 and −2 a neighbouring O has moved into the vacant site and left its own, which makes another defect. In HSE06 these atoms have left their sites in the clean stack, by up to 2.3 Å: in charge +1, 0, −1 and −2, O252. The energies and levels of such a charge include that rearrangement.", "HSE06": -2.93, "HISS": -3.46, "r²SCAN": -2.11}, {"member": "1.2 Å into the 4H-SiC from interface 2, 4H-SiC(1-100) under SiO₂ (at C24, which was bonded to four Si)", "note": "In charge 0 and −1 the atoms ended in different forms in HSE06 and r²SCAN, so part of their difference is one of structure. A cell of twice the area moves HSE06's energy of charge +2 by +0.15 eV, so the values aren't converged to better than that.", "HSE06": 1.94, "HISS": 1.89, "r²SCAN": 2.57}, {"member": "2.1 Å into the 4H-SiC from interface 2, 4H-SiC(1-100) under SiO₂ (at C31, which was bonded to four Si)", "note": "In HSE06's charge +2 and +1 a neighbouring O has moved into the vacant site and left its own, which makes another defect. So a level between such a charge and another joins two different defects.", "HSE06": 0.76, "HISS": 0.38, "r²SCAN": 1.63}, {"member": "3.8 Å into the 4H-SiC from interface 2, 4H-SiC(1-100) under SiO₂ (at C48, which was bonded to four Si)", "HSE06": 1.69, "HISS": 1.47, "r²SCAN": 2.44}, {"member": "5.6 Å into the 4H-SiC from interface 2, 4H-SiC(1-100) under SiO₂ (at C71, which was bonded to four Si)", "HSE06": 1.65, "HISS": 1.43, "r²SCAN": 2.4}], "agreement": {"margin": 0.05, "all methods": {"on_each_member's_sign": {"agree": 5, "disagree": 0}, "on_each_pair's_order": {"agree": 9, "disagree": 0, "too_close_to_tell": 1}}, "HISS against HSE06": {"on_each_member's_sign": {"agree": 5, "disagree": 0}, "on_each_pair's_order": {"agree": 9, "disagree": 0, "too_close_to_tell": 1}, "mean_difference": -0.28, "mean_absolute_difference_as_percent_of_the_mean_size": 15.6, "mean_absolute_difference_in_changes_between_members_as_percent_of_their_mean_size": 10.5}, "r²SCAN against HSE06": {"on_each_member's_sign": {"agree": 5, "disagree": 0}, "on_each_pair's_order": {"agree": 9, "disagree": 0, "too_close_to_tell": 1}, "mean_difference": 0.764, "mean_absolute_difference_as_percent_of_the_mean_size": 42.6, "mean_absolute_difference_in_changes_between_members_as_percent_of_their_mean_size": 5.2}}}, {"quantity": "the formation energy of charge +1, in eV, with atoms exchanged with their elements and the Fermi level at the valence edge of 4H-SiC", "methods_and_checks": ["Plane-wave PAW DFT, with waves that fade out about a cutoff of 510 eV and end at 561, the one k-point (¼, ¼, ¼) and 0.01 eV of Gaussian smearing. The meta-GGA r²SCAN and the screened hybrid HSE06 each relaxed all the atoms, at a fixed lattice. Each cell is a periodic stack of 200 to 350 atoms or so, and a charge's images are corrected for in a model of layered dielectrics. Each charge has the lowest form that a search found near that site with the charge kept at the defect. Where a level lies outside the stack's gap, one of its charges is only metastable, and may lie several eV over a form that gives its carrier to the bands. A layer's band edges are calculated apart, in the same functional on a k-mesh, and lined up by the potential at its inner atoms. They are the bulk material's, and lack a thin layer's confinement, though a monolayer's are those of the lone sheet. A crystal's have r²SCAN's shift from spin–orbit coupling, which nothing else has, and a glass's lie in the tails of its bands. Against 10 measured levels of dangling bonds at Si and SiC under SiO₂, HSE06 was 0.58 eV off on average (28% of the gap). That failed our check, as it did no better between like cases than predicting no change. On Si its +1/0 levels were on average 0.31 eV too low (28%), and its 0/−1 levels 0.13 eV too high (12%). On SiC those of a C adatom over a second-layer C, which may not be the measured centre, were 2.01 eV too high (62%). On the hollow site, which was tried afterwards, its +1/0 level was 0.43 eV too low (13%), and its 0/−1 level 0.92 eV too high (28%). Against 46 measured levels of main-group defects in bulk crystals, placed in the middle of such stacks' channels, HSE06 gave a value for 43, and was 0.13 eV off on average (7% of the gap). That missed our marks, but beat predicting no change between like cases. Against 24 measured levels of transition metals placed likewise, HSE06 was 0.18 eV off on average (13% of the gap). That passed our check. Against 9 measured levels in insulators, which are less surely assigned, HSE06 gave a value for 7, and was 0.54 eV off on average (8% of the insulator's calculated gap), mostly too low. That missed our marks, but beat predicting no change between like cases. Against 36 measured valence offsets at insulators, HSE06 was 0.73 eV off on average (36% of their size), mostly too low. That missed our marks, but beat predicting no change between like cases. HSE06's isotropic hyperfine couplings were a median of 22% from 9 measured ones. That missed our marks, but beat predicting no change between like cases."], "members": [{"member": "0.2 Å into the 4H-SiC from interface 2, 4H-SiC(1-100) under SiO₂ (at C6, which was bonded to three Si and one O)", "note": "In HSE06's charge +2, +1, 0, −1 and −2 a neighbouring O has moved into the vacant site and left its own, which makes another defect. In HSE06 these atoms have left their sites in the clean stack, by up to 2.3 Å: in charge +1, 0, −1 and −2, O252. The energies and levels of such a charge include that rearrangement.", "HSE06": -2.4, "HISS": -2.74, "r²SCAN": -2.28}, {"member": "1.2 Å into the 4H-SiC from interface 2, 4H-SiC(1-100) under SiO₂ (at C24, which was bonded to four Si)", "note": "In charge 0 and −1 the atoms ended in different forms in HSE06 and r²SCAN, so part of their difference is one of structure. A cell of twice the area moves HSE06's energy of charge +2 by +0.15 eV, so the values aren't converged to better than that.", "HSE06": 3.14, "HISS": 3.13, "r²SCAN": 3.39}, {"member": "2.1 Å into the 4H-SiC from interface 2, 4H-SiC(1-100) under SiO₂ (at C31, which was bonded to four Si)", "note": "In HSE06's charge +2 and +1 a neighbouring O has moved into the vacant site and left its own, which makes another defect. So a level between such a charge and another joins two different defects.", "HSE06": 2.43, "HISS": 2.36, "r²SCAN": 2.82}, {"member": "3.8 Å into the 4H-SiC from interface 2, 4H-SiC(1-100) under SiO₂ (at C48, which was bonded to four Si)", "HSE06": 3.09, "HISS": 3.22, "r²SCAN": 3.42}, {"member": "5.6 Å into the 4H-SiC from interface 2, 4H-SiC(1-100) under SiO₂ (at C71, which was bonded to four Si)", "HSE06": 3.2, "HISS": 3.33, "r²SCAN": 3.53}], "agreement": {"margin": 0.05, "all methods": {"on_each_member's_sign": {"agree": 5, "disagree": 0}, "on_each_pair's_order": {"agree": 9, "disagree": 0, "too_close_to_tell": 1}}, "HISS against HSE06": {"on_each_member's_sign": {"agree": 5, "disagree": 0}, "on_each_pair's_order": {"agree": 9, "disagree": 0, "too_close_to_tell": 1}, "mean_difference": -0.032, "mean_absolute_difference_as_percent_of_the_mean_size": 4.8, "mean_absolute_difference_in_changes_between_members_as_percent_of_their_mean_size": 9.6}, "r²SCAN against HSE06": {"on_each_member's_sign": {"agree": 5, "disagree": 0}, "on_each_pair's_order": {"agree": 9, "disagree": 0, "too_close_to_tell": 1}, "mean_difference": 0.284, "mean_absolute_difference_as_percent_of_the_mean_size": 10.0, "mean_absolute_difference_in_changes_between_members_as_percent_of_their_mean_size": 5.2}}}, {"quantity": "the formation energy of charge 0, in eV, with atoms exchanged with their elements", "methods_and_checks": ["Plane-wave PAW DFT, with waves that fade out about a cutoff of 510 eV and end at 561, the one k-point (¼, ¼, ¼) and 0.01 eV of Gaussian smearing. The meta-GGA r²SCAN and the screened hybrid HSE06 each relaxed all the atoms, at a fixed lattice. Each cell is a periodic stack of 200 to 350 atoms or so, and a charge's images are corrected for in a model of layered dielectrics. Each charge has the lowest form that a search found near that site with the charge kept at the defect. Where a level lies outside the stack's gap, one of its charges is only metastable, and may lie several eV over a form that gives its carrier to the bands. A layer's band edges are calculated apart, in the same functional on a k-mesh, and lined up by the potential at its inner atoms. They are the bulk material's, and lack a thin layer's confinement, though a monolayer's are those of the lone sheet. A crystal's have r²SCAN's shift from spin–orbit coupling, which nothing else has, and a glass's lie in the tails of its bands. Against 10 measured levels of dangling bonds at Si and SiC under SiO₂, HSE06 was 0.58 eV off on average (28% of the gap). That failed our check, as it did no better between like cases than predicting no change. On Si its +1/0 levels were on average 0.31 eV too low (28%), and its 0/−1 levels 0.13 eV too high (12%). On SiC those of a C adatom over a second-layer C, which may not be the measured centre, were 2.01 eV too high (62%). On the hollow site, which was tried afterwards, its +1/0 level was 0.43 eV too low (13%), and its 0/−1 level 0.92 eV too high (28%). Against 46 measured levels of main-group defects in bulk crystals, placed in the middle of such stacks' channels, HSE06 gave a value for 43, and was 0.13 eV off on average (7% of the gap). That missed our marks, but beat predicting no change between like cases. Against 24 measured levels of transition metals placed likewise, HSE06 was 0.18 eV off on average (13% of the gap). That passed our check. Against 9 measured levels in insulators, which are less surely assigned, HSE06 gave a value for 7, and was 0.54 eV off on average (8% of the insulator's calculated gap), mostly too low. That missed our marks, but beat predicting no change between like cases. Against 36 measured valence offsets at insulators, HSE06 was 0.73 eV off on average (36% of their size), mostly too low. That missed our marks, but beat predicting no change between like cases. HSE06's isotropic hyperfine couplings were a median of 22% from 9 measured ones. That missed our marks, but beat predicting no change between like cases."], "members": [{"member": "0.2 Å into the 4H-SiC from interface 2, 4H-SiC(1-100) under SiO₂ (at C6, which was bonded to three Si and one O)", "note": "In HSE06's charge +2, +1, 0, −1 and −2 a neighbouring O has moved into the vacant site and left its own, which makes another defect. In HSE06 these atoms have left their sites in the clean stack, by up to 2.3 Å: in charge +1, 0, −1 and −2, O252. The energies and levels of such a charge include that rearrangement.", "HSE06": -2.31, "HISS": -2.29, "r²SCAN": -2.44}, {"member": "1.2 Å into the 4H-SiC from interface 2, 4H-SiC(1-100) under SiO₂ (at C24, which was bonded to four Si)", "note": "In charge 0 and −1 the atoms ended in different forms in HSE06 and r²SCAN, so part of their difference is one of structure. A cell of twice the area moves HSE06's energy of charge +2 by +0.15 eV, so the values aren't converged to better than that.", "HSE06": 4.43, "HISS": 4.87, "r²SCAN": 4.44}, {"member": "2.1 Å into the 4H-SiC from interface 2, 4H-SiC(1-100) under SiO₂ (at C31, which was bonded to four Si)", "note": "In HSE06's charge +2 and +1 a neighbouring O has moved into the vacant site and left its own, which makes another defect. So a level between such a charge and another joins two different defects.", "HSE06": 4.64, "HISS": 5.1, "r²SCAN": 4.73}, {"member": "3.8 Å into the 4H-SiC from interface 2, 4H-SiC(1-100) under SiO₂ (at C48, which was bonded to four Si)", "HSE06": 4.62, "HISS": 5.14, "r²SCAN": 4.66}, {"member": "5.6 Å into the 4H-SiC from interface 2, 4H-SiC(1-100) under SiO₂ (at C71, which was bonded to four Si)", "HSE06": 4.88, "HISS": 5.41, "r²SCAN": 4.93}], "agreement": {"margin": 0.05, "all methods": {"on_each_member's_sign": {"agree": 5, "disagree": 0}, "on_each_pair's_order": {"agree": 9, "disagree": 0, "too_close_to_tell": 1}}, "HISS against HSE06": {"on_each_member's_sign": {"agree": 5, "disagree": 0}, "on_each_pair's_order": {"agree": 9, "disagree": 0, "too_close_to_tell": 1}, "mean_difference": 0.394, "mean_absolute_difference_as_percent_of_the_mean_size": 9.4, "mean_absolute_difference_in_changes_between_members_as_percent_of_their_mean_size": 7.5}, "r²SCAN against HSE06": {"on_each_member's_sign": {"agree": 5, "disagree": 0}, "on_each_pair's_order": {"agree": 9, "disagree": 0, "too_close_to_tell": 1}, "mean_difference": 0.012, "mean_absolute_difference_as_percent_of_the_mean_size": 1.5, "mean_absolute_difference_in_changes_between_members_as_percent_of_their_mean_size": 3.3}}}, {"quantity": "the formation energy of charge −1, in eV, with atoms exchanged with their elements and the Fermi level at the valence edge of 4H-SiC", "methods_and_checks": ["Plane-wave PAW DFT, with waves that fade out about a cutoff of 510 eV and end at 561, the one k-point (¼, ¼, ¼) and 0.01 eV of Gaussian smearing. The meta-GGA r²SCAN and the screened hybrid HSE06 each relaxed all the atoms, at a fixed lattice. Each cell is a periodic stack of 200 to 350 atoms or so, and a charge's images are corrected for in a model of layered dielectrics. Each charge has the lowest form that a search found near that site with the charge kept at the defect. Where a level lies outside the stack's gap, one of its charges is only metastable, and may lie several eV over a form that gives its carrier to the bands. A layer's band edges are calculated apart, in the same functional on a k-mesh, and lined up by the potential at its inner atoms. They are the bulk material's, and lack a thin layer's confinement, though a monolayer's are those of the lone sheet. A crystal's have r²SCAN's shift from spin–orbit coupling, which nothing else has, and a glass's lie in the tails of its bands. Against 10 measured levels of dangling bonds at Si and SiC under SiO₂, HSE06 was 0.58 eV off on average (28% of the gap). That failed our check, as it did no better between like cases than predicting no change. On Si its +1/0 levels were on average 0.31 eV too low (28%), and its 0/−1 levels 0.13 eV too high (12%). On SiC those of a C adatom over a second-layer C, which may not be the measured centre, were 2.01 eV too high (62%). On the hollow site, which was tried afterwards, its +1/0 level was 0.43 eV too low (13%), and its 0/−1 level 0.92 eV too high (28%). Against 46 measured levels of main-group defects in bulk crystals, placed in the middle of such stacks' channels, HSE06 gave a value for 43, and was 0.13 eV off on average (7% of the gap). That missed our marks, but beat predicting no change between like cases. Against 24 measured levels of transition metals placed likewise, HSE06 was 0.18 eV off on average (13% of the gap). That passed our check. Against 9 measured levels in insulators, which are less surely assigned, HSE06 gave a value for 7, and was 0.54 eV off on average (8% of the insulator's calculated gap), mostly too low. That missed our marks, but beat predicting no change between like cases. Against 36 measured valence offsets at insulators, HSE06 was 0.73 eV off on average (36% of their size), mostly too low. That missed our marks, but beat predicting no change between like cases. HSE06's isotropic hyperfine couplings were a median of 22% from 9 measured ones. That missed our marks, but beat predicting no change between like cases."], "members": [{"member": "0.2 Å into the 4H-SiC from interface 2, 4H-SiC(1-100) under SiO₂ (at C6, which was bonded to three Si and one O)", "note": "In HSE06's charge +2, +1, 0, −1 and −2 a neighbouring O has moved into the vacant site and left its own, which makes another defect. In HSE06 these atoms have left their sites in the clean stack, by up to 2.3 Å: in charge +1, 0, −1 and −2, O252. The energies and levels of such a charge include that rearrangement.", "HSE06": 1.75, "HISS": 2.23, "r²SCAN": 1.09}, {"member": "1.2 Å into the 4H-SiC from interface 2, 4H-SiC(1-100) under SiO₂ (at C24, which was bonded to four Si)", "note": "In charge 0 and −1 the atoms ended in different forms in HSE06 and r²SCAN, so part of their difference is one of structure. A cell of twice the area moves HSE06's energy of charge +2 by +0.15 eV, so the values aren't converged to better than that.", "HSE06": 7.37, "HISS": 8.27, "r²SCAN": 6.76}, {"member": "2.1 Å into the 4H-SiC from interface 2, 4H-SiC(1-100) under SiO₂ (at C31, which was bonded to four Si)", "note": "In HSE06's charge +2 and +1 a neighbouring O has moved into the vacant site and left its own, which makes another defect. So a level between such a charge and another joins two different defects.", "HSE06": 7.27, "HISS": 8.09, "r²SCAN": 6.92}, {"member": "3.8 Å into the 4H-SiC from interface 2, 4H-SiC(1-100) under SiO₂ (at C48, which was bonded to four Si)", "HSE06": 7.32, "HISS": 8.21, "r²SCAN": 6.91}, {"member": "5.6 Å into the 4H-SiC from interface 2, 4H-SiC(1-100) under SiO₂ (at C71, which was bonded to four Si)", "HSE06": 7.52, "HISS": 8.41, "r²SCAN": 7.14}], "agreement": {"margin": 0.05, "all methods": {"on_each_member's_sign": {"agree": 5, "disagree": 0}, "on_each_pair's_order": {"agree": 7, "disagree": 2, "too_close_to_tell": 1}}, "HISS against HSE06": {"on_each_member's_sign": {"agree": 5, "disagree": 0}, "on_each_pair's_order": {"agree": 8, "disagree": 0, "too_close_to_tell": 2}, "mean_difference": 0.796, "mean_absolute_difference_as_percent_of_the_mean_size": 12.7, "mean_absolute_difference_in_changes_between_members_as_percent_of_their_mean_size": 7.8}, "r²SCAN against HSE06": {"on_each_member's_sign": {"agree": 5, "disagree": 0}, "on_each_pair's_order": {"agree": 7, "disagree": 1, "too_close_to_tell": 2}, "mean_difference": -0.482, "mean_absolute_difference_as_percent_of_the_mean_size": 7.7, "mean_absolute_difference_in_changes_between_members_as_percent_of_their_mean_size": 7.3}}}, {"quantity": "the formation energy of charge −2, in eV, with atoms exchanged with their elements and the Fermi level at the valence edge of 4H-SiC", "methods_and_checks": ["Plane-wave PAW DFT, with waves that fade out about a cutoff of 510 eV and end at 561, the one k-point (¼, ¼, ¼) and 0.01 eV of Gaussian smearing. The meta-GGA r²SCAN and the screened hybrid HSE06 each relaxed all the atoms, at a fixed lattice. Each cell is a periodic stack of 200 to 350 atoms or so, and a charge's images are corrected for in a model of layered dielectrics. Each charge has the lowest form that a search found near that site with the charge kept at the defect. Where a level lies outside the stack's gap, one of its charges is only metastable, and may lie several eV over a form that gives its carrier to the bands. A layer's band edges are calculated apart, in the same functional on a k-mesh, and lined up by the potential at its inner atoms. They are the bulk material's, and lack a thin layer's confinement, though a monolayer's are those of the lone sheet. A crystal's have r²SCAN's shift from spin–orbit coupling, which nothing else has, and a glass's lie in the tails of its bands. Against 10 measured levels of dangling bonds at Si and SiC under SiO₂, HSE06 was 0.58 eV off on average (28% of the gap). That failed our check, as it did no better between like cases than predicting no change. On Si its +1/0 levels were on average 0.31 eV too low (28%), and its 0/−1 levels 0.13 eV too high (12%). On SiC those of a C adatom over a second-layer C, which may not be the measured centre, were 2.01 eV too high (62%). On the hollow site, which was tried afterwards, its +1/0 level was 0.43 eV too low (13%), and its 0/−1 level 0.92 eV too high (28%). Against 46 measured levels of main-group defects in bulk crystals, placed in the middle of such stacks' channels, HSE06 gave a value for 43, and was 0.13 eV off on average (7% of the gap). That missed our marks, but beat predicting no change between like cases. Against 24 measured levels of transition metals placed likewise, HSE06 was 0.18 eV off on average (13% of the gap). That passed our check. Against 9 measured levels in insulators, which are less surely assigned, HSE06 gave a value for 7, and was 0.54 eV off on average (8% of the insulator's calculated gap), mostly too low. That missed our marks, but beat predicting no change between like cases. Against 36 measured valence offsets at insulators, HSE06 was 0.73 eV off on average (36% of their size), mostly too low. That missed our marks, but beat predicting no change between like cases. HSE06's isotropic hyperfine couplings were a median of 22% from 9 measured ones. That missed our marks, but beat predicting no change between like cases."], "members": [{"member": "0.2 Å into the 4H-SiC from interface 2, 4H-SiC(1-100) under SiO₂ (at C6, which was bonded to three Si and one O)", "note": "In HSE06's charge +2, +1, 0, −1 and −2 a neighbouring O has moved into the vacant site and left its own, which makes another defect. In HSE06 these atoms have left their sites in the clean stack, by up to 2.3 Å: in charge +1, 0, −1 and −2, O252. The energies and levels of such a charge include that rearrangement.", "HSE06": 5.38, "HISS": 6.31, "r²SCAN": 4.28}, {"member": "2.1 Å into the 4H-SiC from interface 2, 4H-SiC(1-100) under SiO₂ (at C31, which was bonded to four Si)", "note": "In HSE06's charge +2 and +1 a neighbouring O has moved into the vacant site and left its own, which makes another defect. So a level between such a charge and another joins two different defects.", "HSE06": 10.17, "HISS": 11.37, "r²SCAN": 9.45}, {"member": "3.8 Å into the 4H-SiC from interface 2, 4H-SiC(1-100) under SiO₂ (at C48, which was bonded to four Si)", "HSE06": 10.03, "HISS": 11.34, "r²SCAN": 9.22}, {"member": "5.6 Å into the 4H-SiC from interface 2, 4H-SiC(1-100) under SiO₂ (at C71, which was bonded to four Si)", "HSE06": 10.29, "HISS": 11.62, "r²SCAN": 9.5}], "agreement": {"margin": 0.05, "all methods": {"on_each_member's_sign": {"agree": 4, "disagree": 0}, "on_each_pair's_order": {"agree": 4, "disagree": 0, "too_close_to_tell": 2}}, "HISS against HSE06": {"on_each_member's_sign": {"agree": 4, "disagree": 0}, "on_each_pair's_order": {"agree": 5, "disagree": 0, "too_close_to_tell": 1}, "mean_difference": 1.19, "mean_absolute_difference_as_percent_of_the_mean_size": 13.3, "mean_absolute_difference_in_changes_between_members_as_percent_of_their_mean_size": 8.8}, "r²SCAN against HSE06": {"on_each_member's_sign": {"agree": 4, "disagree": 0}, "on_each_pair's_order": {"agree": 5, "disagree": 0, "too_close_to_tell": 1}, "mean_difference": -0.855, "mean_absolute_difference_as_percent_of_the_mean_size": 9.5, "mean_absolute_difference_in_changes_between_members_as_percent_of_their_mean_size": 7.8}}}]}